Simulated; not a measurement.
{"series": "RuHF4* → RuF4* + H*, on the clean faces of conductors", "what_changes": "the face", "about": "These values are gathered from the members' own records, and the series may have further members that aren't given here. A pair of members is compared in the methods that have both. The methods disagree on it if two put it in opposite orders, each by more than any stated margin, and it's otherwise too close to tell if one is within that margin. Signs are counted likewise. A percentage is null where the mean size is within the margin. Agreement between methods doesn't show that they're right.", "quantities": [{"quantity": "the reaction's energy, in eV", "methods_and_checks": ["Plane-wave PAW DFT. rev-vdW-DF2 made the structures and vibrations, from starts that learned potentials proposed, and r²SCAN+rVV10, optB88-vdW and RPBE are single points on those structures. optB88-vdW is close kin to rev-vdW-DF2, so their agreement shows little, and RPBE has no dispersion, so it binds large fragments too weakly. A star marks what is adsorbed. Each fragment is alone in its cell on a clean face, where a film that grows is crowded and rough. Energies are electronic, with no zero-point energy unless they say so. Against 9 binding energies of H, O and small molecules on Ru, Rh and Ir, derived from measurements, the mean absolute error was 0.33 eV (29% of the mean size) in rev-vdW-DF2, 0.49 (43%) in r²SCAN+rVV10, 0.33 (29%) in optB88-vdW and 0.29 (25%) in RPBE. In rev-vdW-DF2, all of them were too strong. RPBE's error is mostly that of NH₃ and two alkanes, which it binds too weakly or not at all. In rev-vdW-DF2, 7 differences between them of over 0.2 eV (0.61 on average) were 25% off, and 100% had the right sign. So rev-vdW-DF2 missed our pass mark (0.2 eV and 25%, with differences under 50% off and 85% right in sign). Trends between faces are barely tested. No measured case had a halogen, a precursor or a large ligand, or was on Mo or a compound. In all 26 whole reactions that were checked against tabulated enthalpies (of metal halides, carbonyls and RuO₄), all four methods put the way from the gaseous precursor to the film too far uphill, by a mean 1.6 to 1.9 eV a molecule (47% to 57% of the mean size). Their spread doesn't show this error, and how it's shared among the steps is unknown."], "members": [{"member": "Ru(0001)", "rev-vdW-DF2": -0.36, "r²SCAN+rVV10": -0.47, "optB88-vdW": -0.43, "RPBE": -0.23}, {"member": "RuAl(100)", "rev-vdW-DF2": -0.23, "r²SCAN+rVV10": -0.15, "optB88-vdW": -0.28, "RPBE": -0.25}, {"member": "RuAl(110)", "note": "RuF4* has a moment, but r²SCAN+rVV10 would make the whole slab a magnet. So that method ran without spin, and its energy includes rev-vdW-DF2's change with spin, of -0.00 eV.", "rev-vdW-DF2": -0.72, "r²SCAN+rVV10": -0.76, "optB88-vdW": -0.85, "RPBE": -0.56}], "agreement": {"margin": 0.05, "all methods but RPBE": {"on_each_member's_sign": {"agree": 3, "disagree": 0}, "on_each_pair's_order": {"agree": 3, "disagree": 0}}, "all methods": {"on_each_member's_sign": {"agree": 3, "disagree": 0}, "on_each_pair's_order": {"agree": 2, "disagree": 0, "too_close_to_tell": 1}}, "r²SCAN+rVV10 against rev-vdW-DF2": {"on_each_member's_sign": {"agree": 3, "disagree": 0}, "on_each_pair's_order": {"agree": 3, "disagree": 0}, "mean_difference": -0.0233, "mean_absolute_difference_as_percent_of_the_mean_size": 17.6, "mean_absolute_difference_in_changes_between_members_as_percent_of_their_mean_size": 38.8}, "optB88-vdW against rev-vdW-DF2": {"on_each_member's_sign": {"agree": 3, "disagree": 0}, "on_each_pair's_order": {"agree": 3, "disagree": 0}, "mean_difference": -0.0833, "mean_absolute_difference_as_percent_of_the_mean_size": 19.1, "mean_absolute_difference_in_changes_between_members_as_percent_of_their_mean_size": 16.3}, "RPBE against rev-vdW-DF2": {"on_each_member's_sign": {"agree": 3, "disagree": 0}, "on_each_pair's_order": {"agree": 2, "disagree": 0, "too_close_to_tell": 1}, "mean_difference": 0.09, "mean_absolute_difference_as_percent_of_the_mean_size": 23.7, "mean_absolute_difference_in_changes_between_members_as_percent_of_their_mean_size": 36.7}}}, {"quantity": "the barrier, as the rise from the reactants to the highest of them, the top and the products, in eV", "methods_and_checks": ["Plane-wave PAW DFT. rev-vdW-DF2 made the structures and vibrations, from starts that learned potentials proposed, and r²SCAN+rVV10, optB88-vdW and RPBE are single points on those structures. optB88-vdW is close kin to rev-vdW-DF2, so their agreement shows little, and RPBE has no dispersion, so it binds large fragments too weakly. A star marks what is adsorbed. Each fragment is alone in its cell on a clean face, where a film that grows is crowded and rough. Energies are electronic, with no zero-point energy unless they say so. Against 15 barriers of small molecules on Ru, Rh, Ir and NiAl, derived from measurements (three are those of functionals that match molecular beams, one of them RPBE), the mean absolute error was 0.41 eV (46% of the mean size) in rev-vdW-DF2, 0.50 (55%) in r²SCAN+rVV10, 0.35 (39%) in optB88-vdW and 0.16 (18%) in RPBE. On average rev-vdW-DF2 put the 7 from the gas 0.56 eV (77%) too low, the 5 splittings on the surface 0.29 eV (31%) too low and the 3 recombinations 0.28 eV (22%) too high. In rev-vdW-DF2, 29 differences between them of over 0.2 eV (0.87 on average) were 58% off, and 86% had the right sign. So rev-vdW-DF2 missed our pass mark (0.2 eV and 25%, with differences under 50% off and 85% right in sign). RPBE met it. Trends between faces are barely tested. No measured case had a halogen, a precursor or a large ligand, or was on Mo or a silicide. In all 26 whole reactions that were checked against tabulated enthalpies (of metal halides, carbonyls and RuO₄), all four methods put the way from the gaseous precursor to the film too far uphill, by a mean 1.6 to 1.9 eV a molecule (47% to 57% of the mean size). Their spread doesn't show this error, and how it's shared among the steps is unknown."], "members": [{"member": "Ru(0001)", "note": "Further bonds part past its top.", "rev-vdW-DF2": 0.17, "r²SCAN+rVV10": 0.2, "optB88-vdW": 0.19, "RPBE": 0.18}, {"member": "RuAl(100)", "rev-vdW-DF2": 0.55, "r²SCAN+rVV10": 0.46, "optB88-vdW": 0.6, "RPBE": 0.67}, {"member": "RuAl(110)", "note": "RuF4* has a moment, but r²SCAN+rVV10 would make the whole slab a magnet. So that method ran without spin, and its energy includes rev-vdW-DF2's change with spin, of -0.00 eV.", "rev-vdW-DF2": 0.17, "r²SCAN+rVV10": 0.14, "optB88-vdW": 0.18, "RPBE": 0.16}], "agreement": {"margin": 0.05, "all methods but RPBE": {"on_each_member's_sign": {"agree": 3, "disagree": 0}, "on_each_pair's_order": {"agree": 2, "disagree": 0, "too_close_to_tell": 1}}, "all methods": {"on_each_member's_sign": {"agree": 3, "disagree": 0}, "on_each_pair's_order": {"agree": 2, "disagree": 0, "too_close_to_tell": 1}}, "r²SCAN+rVV10 against rev-vdW-DF2": {"on_each_member's_sign": {"agree": 3, "disagree": 0}, "on_each_pair's_order": {"agree": 2, "disagree": 0, "too_close_to_tell": 1}, "mean_difference": -0.03, "mean_absolute_difference_as_percent_of_the_mean_size": 16.9, "mean_absolute_difference_in_changes_between_members_as_percent_of_their_mean_size": 31.6}, "optB88-vdW against rev-vdW-DF2": {"on_each_member's_sign": {"agree": 3, "disagree": 0}, "on_each_pair's_order": {"agree": 2, "disagree": 0, "too_close_to_tell": 1}, "mean_difference": 0.0267, "mean_absolute_difference_as_percent_of_the_mean_size": 9.0, "mean_absolute_difference_in_changes_between_members_as_percent_of_their_mean_size": 10.5}, "RPBE against rev-vdW-DF2": {"on_each_member's_sign": {"agree": 3, "disagree": 0}, "on_each_pair's_order": {"agree": 2, "disagree": 0, "too_close_to_tell": 1}, "mean_difference": 0.04, "mean_absolute_difference_as_percent_of_the_mean_size": 15.7, "mean_absolute_difference_in_changes_between_members_as_percent_of_their_mean_size": 34.2}}}]}